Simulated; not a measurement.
{"material": "amorphous As₂₀Ge₂₀Se₃₃Te₂₇", "family": "selector and phase-change alloys", "design": {"base": "Se", "second": "Ge", "second_percent": 20, "third": "Te", "third_percent": 27, "fourth": "As", "fourth_percent": 20}, "nominal_atomic_percent": {"As": 20.0, "Ge": 20.0, "Se": 33.0, "Te": 27.0}, "method": "One cell of this glass, which learned potentials quenched from the melt and DFT then relaxed. One cell's values scatter about the glass's. The melts were cooled under a load, which was chosen to bring six trial glasses near their measured densities. So fast a quench leaves more disorder than a real glass has, and the composition may really crystallise or unmix. VASP then calculated the cells in r²SCAN+rVV10 at one k-point, without spin. A cell counts as relaxed if no force is over 0.15 eV/Å. A learned potential proposes how the ions follow a strain or a field, and directions in which it slides are pinned. That can leave one cell's modulus a fifth too high. The moduli are Voigt's averages, an upper bound. Neighbours are counted within 0.4 Å of the sum of their covalent radii but not across four-membered rings, and their means are over the atoms. The mean bond length averages each kind of bond's median. The formation energy is from the elements' crystals and molecules, whose runs had their own cutoff and k-meshes, with no correction. The electrons' responses are plain r²SCAN's. The spectrum is of independent electrons on a finer mesh, with the empty bands raised by HSE06's shift. Tauc's line is fitted where α is 100,000 to 400,000 per cm. The index is at 1550 nm, from that spectrum alone. The index leaves out the defects' absorption, below the Tauc gap or under 0.25 eV in r²SCAN. A nearly gapless cell's index can be a fifth from the others'.", "check_against_measurements": {"summary": "Against measurements on chalcogenide films and glasses, this method's mean error, and its root-mean-square error in a change, were: density 3% low and 4% (32 cases, and 1 with no value); Young's modulus 14% low and 20% (32 cases); index 7% high and 11% (18 cases); dielectric constant κ 4% high and 24% (8 cases, and 2 with no value); Tauc gap 22% low and 29% (27 cases). Over amorphous materials of all sorts, they were 1% high and 2% for 50 bond lengths, and 1% high and 13% for 53 coordination numbers. Between like materials the Tauc gap did no better than predicting no change. There were too few cases to judge dielectric constant κ. No formation energy or thermal conductivity was compared.", "properties": {"density": {"bar": "met", "least_change_taken_as_resolved": "10%"}, "Young's modulus": {"bar": "missed, with an error in a change of 20%, against a bar of 13% and 44% for predicting no change", "least_change_taken_as_resolved": "22%"}, "refractive index": {"bar": "missed, with an error in a change of 11%, against a bar of 3.5% and 22% for predicting no change", "least_change_taken_as_resolved": "13%"}, "mean bond length": {"bar": "missed, with an error in a change of 2.7% among films, against a bar of 2% and 22% for predicting no change", "least_change_taken_as_resolved": "4%"}, "mean coordination number": {"bar": "missed, with an error in a change of 13% (15% among films), against a bar of 10% and 69% for predicting no change", "least_change_taken_as_resolved": "17%"}}, "failed": {"Tauc gap, between like materials": "an error in a change of 29%, against a bar of 9% and 24% for predicting no change"}}, "atoms_in_the_cell": {"As": 20, "Ge": 20, "Se": 33, "Te": 27}, "density_g_per_cm3": 4.716, "youngs_modulus_gpa": 15.78, "mean_coordination": 2.6, "mean_bond_length_angstrom": 2.499, "formation_energy_ev_per_atom": -0.044, "bulk_modulus_gpa": 13.685, "shear_modulus_gpa": 6.033, "failures": [], "structure_from_the_learned_potential": {"cubic_cell_side_angstrom": 14.594, "positions_angstrom": {"As": [[0.305, 14.54, 2.976], [2.018, 8.156, 0.884], [1.166, 7.268, 13.339], [0.192, 7.111, 2.148], [13.782, 7.793, 10.411], [1.718, 1.474, 1.602], [7.522, 11.402, 4.488], [5.894, 2.646, 9.35], [12.565, 9.57, 13.599], [2.242, 1.144, 11.851], [13.765, 4.48, 0.241], [3.052, 1.389, 9.491], [2.123, 8.908, 9.557], [9.58, 11.925, 10.626], [12.718, 3.373, 2.202], [8.376, 6.8, 7.688], [7.844, 11.241, 2.053], [4.533, 13.291, 7.456], [8.521, 5.387, 4.244], [4.995, 9.435, 2.702]], "Ge": [[11.924, 9.116, 11.265], [9.069, 4.412, 7.391], [6.532, 0.936, 1.115], [3.46, 1.059, 3.306], [5.402, 1.771, 12.641], [5.29, 9.737, 13.586], [0.09, 10.787, 3.194], [8.432, 5.5, 0.733], [11.163, 10.678, 4.541], [13.759, 1.088, 9.688], [4.924, 7.247, 13.842], [1.522, 5.98, 6.865], [0.964, 2.699, 9.29], [9.57, 13.868, 5.762], [12.879, 4.484, 11.141], [8.337, 9.817, 11.213], [5.045, 10.781, 9.87], [11.45, 1.48, 6.879], [1.209, 7.657, 4.316], [3.736, 2.241, 6.515]], "Se": [[4.036, 14.383, 12.612], [13.324, 0.136, 7.561], [11.684, 11.087, 9.935], [5.086, 14.144, 2.372], [7.558, 10.364, 13.389], [10.023, 12.553, 12.967], [8.496, 1.739, 2.219], [13.403, 9.058, 2.141], [6.0, 12.878, 9.366], [6.633, 9.039, 9.769], [7.293, 8.888, 2.158], [3.858, 10.778, 11.965], [14.202, 7.068, 5.956], [3.547, 10.193, 8.105], [5.686, 0.657, 6.828], [12.65, 5.989, 9.255], [3.224, 6.774, 12.212], [1.963, 9.907, 4.351], [6.883, 5.177, 2.513], [4.488, 10.961, 0.857], [5.363, 2.769, 0.192], [7.658, 13.796, 4.396], [5.154, 11.119, 4.466], [2.425, 13.88, 8.584], [3.061, 6.394, 5.058], [7.968, 3.411, 5.533], [11.236, 0.579, 4.67], [4.696, 3.571, 11.284], [13.315, 11.682, 4.894], [2.508, 6.592, 8.928], [7.134, 13.92, 14.041], [0.712, 4.106, 11.21], [4.341, 3.015, 4.238]], "Te": [[11.633, 4.08, 6.831], [10.717, 8.029, 7.337], [4.976, 4.392, 7.69], [7.038, 5.965, 13.126], [13.971, 2.187, 13.575], [0.726, 3.475, 2.955], [0.702, 3.496, 6.841], [0.504, 9.853, 12.895], [9.793, 7.692, 11.086], [12.582, 0.979, 1.074], [11.774, 5.652, 13.368], [14.396, 9.569, 8.586], [12.454, 12.206, 13.469], [9.63, 3.158, 0.401], [8.335, 3.76, 9.853], [3.864, 6.384, 1.462], [0.279, 13.996, 11.385], [7.084, 7.185, 5.528], [0.879, 12.502, 1.419], [10.439, 11.517, 2.203], [7.815, 0.921, 12.133], [10.201, 11.582, 6.76], [10.312, 7.219, 1.074], [2.131, 14.28, 5.027], [11.605, 2.247, 10.497], [9.23, 0.641, 7.945], [10.998, 8.071, 4.624]]}}, "structure_relaxed_by_dft": {"cubic_cell_side_angstrom": 14.69, "positions_angstrom": {"As": [[0.26, 0.159, 2.748], [2.043, 8.193, 0.918], [1.216, 7.364, 13.424], [0.099, 7.213, 2.108], [13.848, 7.826, 10.51], [1.789, 1.648, 1.498], [7.47, 11.629, 4.498], [5.784, 2.642, 9.468], [12.774, 9.54, 13.693], [2.192, 1.106, 12.011], [13.955, 4.539, 0.085], [3.012, 1.369, 9.685], [2.084, 8.84, 9.634], [9.645, 11.999, 10.821], [12.967, 3.586, 2.167], [8.477, 6.899, 7.776], [7.853, 11.398, 2.083], [4.516, 13.23, 7.647], [8.54, 5.548, 4.321], [5.05, 9.468, 2.772]], "Ge": [[12.024, 9.205, 11.372], [9.099, 4.478, 7.421], [6.617, 0.952, 1.018], [3.573, 1.017, 3.123], [5.337, 1.842, 12.719], [5.302, 9.72, 13.704], [0.139, 10.906, 3.271], [8.628, 5.602, 0.744], [11.203, 10.768, 4.521], [13.809, 1.054, 9.763], [4.994, 7.248, 13.948], [1.359, 5.935, 6.89], [0.914, 2.669, 9.396], [9.583, 14.056, 5.696], [12.919, 4.516, 11.138], [8.412, 9.872, 11.398], [5.043, 10.682, 10.023], [11.529, 1.481, 6.921], [1.106, 7.645, 4.309], [4.396, 1.873, 6.118]], "Se": [[4.056, 14.479, 12.744], [13.393, 0.135, 7.605], [11.736, 11.19, 10.051], [5.092, 14.161, 2.122], [7.554, 10.479, 13.535], [10.171, 12.535, 13.199], [8.562, 1.778, 2.165], [13.531, 9.267, 2.105], [5.959, 12.816, 9.557], [6.701, 9.006, 9.983], [7.378, 9.028, 2.253], [3.839, 10.757, 12.086], [14.181, 7.075, 5.948], [3.589, 10.088, 8.216], [5.958, 0.435, 7.231], [12.652, 6.077, 9.303], [3.25, 6.796, 12.32], [1.971, 9.876, 4.375], [7.016, 5.333, 2.478], [4.478, 10.937, 0.888], [5.435, 2.832, 0.183], [7.661, 14.031, 4.321], [5.098, 11.268, 4.432], [2.394, 13.97, 8.669], [2.89, 6.269, 5.049], [8.056, 3.479, 5.52], [11.267, 0.716, 4.662], [4.554, 3.645, 11.367], [13.363, 11.833, 4.869], [2.356, 6.514, 8.958], [7.219, 14.102, 13.967], [0.629, 4.091, 11.325], [4.89, 2.796, 3.986]], "Te": [[11.683, 4.079, 7.029], [10.765, 8.172, 7.33], [4.601, 4.025, 7.562], [7.146, 5.998, 13.254], [14.038, 2.115, 13.706], [0.81, 3.546, 3.047], [0.558, 3.458, 6.947], [0.592, 9.931, 12.912], [9.896, 7.765, 11.228], [12.76, 1.035, 1.302], [11.927, 5.655, 13.393], [14.473, 9.56, 8.662], [12.636, 12.173, 13.606], [9.723, 3.192, 0.369], [8.104, 3.948, 9.836], [3.894, 6.405, 1.456], [0.245, 14.047, 11.5], [7.054, 7.249, 5.676], [1.148, 12.683, 1.596], [10.445, 11.709, 2.222], [7.739, 1.097, 12.074], [10.283, 11.798, 6.727], [10.49, 7.303, 1.114], [2.535, 0.164, 5.368], [11.672, 2.208, 10.616], [9.322, 0.645, 7.974], [10.955, 8.17, 4.587]]}}, "run_times": ["melt and quench on a learned NEP in LAMMPS, and an anneal on PET-MAD-S 1.6, 6 runs (100 atoms): 1,058 to 1,164 s each on 4 vCPUs (AMD EPYC).", "r²SCAN+rVV10 relaxation in VASP, 6 runs (100 atoms): 504 to 1,632 s each on 16 vCPUs (AMD EPYC).", "r²SCAN response to a field in VASP, 4 runs (100 atoms): 1,616 to 2,787 s each on 16 vCPUs (AMD EPYC, Intel Xeon).", "r²SCAN+rVV10 force constants in VASP, 4 runs (100 atoms): 326 to 612 s each on 16 vCPUs (AMD EPYC, Intel Xeon).", "r²SCAN+rVV10 elastic constants in VASP, 6 runs (100 atoms): 665 to 1,403 s each on 16 vCPUs (AMD EPYC, Intel Xeon).", "HSE06 levels in VASP, 4 runs (100 atoms): 152 to 238 s each on 16 vCPUs (AMD EPYC).", "r²SCAN optical spectrum in VASP, 4 runs (100 atoms): 357 to 653 s each on 16 vCPUs (AMD EPYC, Intel Xeon)."]}